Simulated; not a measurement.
{"formula": "MgTi2CoIr2Ga2", "space_group": "P-4m2", "property": "relaxed structure and formation energy", "method": {"name": "r²SCAN", "program": "dft", "known_error": "On magnetic metals in our tests, it missed measured formation enthalpies by 0.08 eV per atom and volumes by 2% on average. Its competing phases and elements may have used any of our builds. Put on one zero, their energies agreed within 0.13 meV per atom in nine of ten, but about one magnetic run in fifty ended in another state."}, "notes": ["A learned potential took the relaxation's first steps, and DFT finished it. No distortion of lower symmetry was looked for, except any that an order of spins or orbitals brings, so the crystal may be unstable against one.", "The values with spin–orbit coupling rest on a further run, with no atom moved and the spins started along c. All the others leave it out.", "The hull is built from a list of measured and predicted phases of these elements, in the same method. Most of those were relaxed by a learned potential and then loosely by DFT, which in a few left the potential's cell as it was.", "In our tests the cohesive energies of 22 transition metals missed by 0.4 eV per atom on average, and a compound carries its elements' errors in proportion.", "The states at the Fermi level are averaged over about 0.1 eV.", "A label such as Ir1 counts that element's sites, in the structure's order.", "Our list of phases has no other structure of this formula, so none was compared.", "r²SCAN puts the magnetic metals Cr, Fe and Co too low in energy beside many of their compounds, so one that has been made can seem unstable, most of all where that element is among its competing phases. In our tests, the formation energies of CoSb, Co₂P, Zr₂Co, HfCo₂, FeGe, FeSi and Cr₃Si lay about 0.1 to 0.2 eV per atom above measured ones, but those of Pt's alloys with Cr or Fe (CrPt₃, FePt, FePt₃ and Fe₃Pt) lay about as far below.", "r²SCAN can give a metal moments that are too large, or that the real one lacks, and can choose the wrong order."], "structure": {"cell": {"a": 4.303, "c": 6.181}, "sites": [["Mg", "1a", 0, 0, 0], ["Ti", "2g", 0, 0.5, 0.2644], ["Co", "1c", 0.5, 0.5, 0.5], ["Ir", "1b", 0.5, 0.5, 0], ["Ir", "1d", 0, 0, 0.5], ["Ga", "2g", 0, 0.5, 0.7406]], "relaxed_in": "r²SCAN", "before_relaxation": {"source": "a calculated one from the Open Quantum Materials Database", "space_group": "P-4m2", "cell": {"a": 4.337, "c": 6.171}, "sites": [["Mg", "1a", 0, 0, 0], ["Ti", "2g", 0, 0.5, 0.2652], ["Co", "1c", 0.5, 0.5, 0.5], ["Ir", "1b", 0.5, 0.5, 0], ["Ir", "1d", 0, 0, 0.5], ["Ga", "2g", 0, 0.5, 0.742]]}}, "values": {"formation_energy_eV_per_atom": -0.648, "energy_above_hull_meV_per_atom": 57, "cohesive_energy_eV_per_atom": 5.11, "band_gap_eV": 0.0, "states_at_fermi_level_per_eV_per_atom": 0.45, "unenhanced_sommerfeld_coefficient_mJ_per_K2_per_mol_of_atoms": 1.05, "density_g_per_cm3": 10.2, "volume_Å3_per_atom": 14.31, "magnetic_order": "antiferromagnetic", "kind_of_order_is_decided_in_this_method": true, "net_moment_μB_per_formula_unit": 0.0, "formation_energy_with_spin_orbit_eV_per_atom": -0.641, "band_gap_with_spin_orbit_eV": 0.0, "states_at_fermi_level_with_spin_orbit_per_eV_per_atom": 0.46, "dimensions_of_bonding": 3, "is_polar": false, "nearest_neighbours_Å": {"Ti–Co": 2.6, "Ti–Ir": 2.6, "Co–Ga": 2.62, "Ir–Ga": 2.62, "Mg–Ga": 2.68}, "neighbours": {"Mg": "4 Ga at 2.68 Å, 4 Ti at 2.70 Å and 6 Ir (4 at 3.04 and 2 at 3.09 Å)", "Ti": "2 Co at 2.60 Å, 4 Ir (2 at 2.60 and 2 at 2.70 Å), 2 Mg at 2.70 Å and 5 Ga (1 at 2.94 and 4 at 3.04 Å)", "Co": "4 Ti at 2.60 Å, 4 Ga at 2.62 Å and 6 Ir (4 at 3.04 and 2 at 3.09 Å)", "Ir1": "4 Ga at 2.68 Å, 4 Ti at 2.70 Å, 4 Mg at 3.04 Å and 2 Co at 3.09 Å", "Ir2": "4 Ti at 2.60 Å, 4 Ga at 2.62 Å, 4 Co at 3.04 Å and 2 Mg at 3.09 Å", "Ga": "2 Co at 2.62 Å, 4 Ir (2 at 2.62 and 2 at 2.68 Å), 2 Mg at 2.68 Å and 5 Ti (1 at 2.94 and 4 at 3.04 Å)"}, "lowest_mixture_of_other_formulas": [{"formula": "TiIrGa", "space_group": "P-62m", "share_of_atoms": 0.469, "formation_energy_eV_per_atom": -0.865, "structure_is_from": "Alexandria"}, {"formula": "Co2TiGa", "space_group": "Fm-3m", "share_of_atoms": 0.25, "formation_energy_eV_per_atom": -0.509, "structure_is_from": "the Materials Project"}, {"formula": "Mg2IrGa", "space_group": "P6_3/mmc", "share_of_atoms": 0.125, "formation_energy_eV_per_atom": -0.508, "structure_is_from": "Alexandria"}, {"formula": "Mg3TiIr2", "space_group": "Fd-3m", "share_of_atoms": 0.094, "formation_energy_eV_per_atom": -0.586, "structure_is_by_analogy": true}, {"formula": "MgTiIr2", "space_group": "Fm-3m", "share_of_atoms": 0.062, "formation_energy_eV_per_atom": -0.861, "structure_is_from": "the Materials Project"}], "energy_above_that_mixture_meV_per_atom": 57}, "notes_on_the_results": {"notes": ["The formation energy is relative to hcp Mg, ω-Ti (lower in r²SCAN than its usual form), ferromagnetic fcc Co (lower in r²SCAN than its usual form), fcc Ir and α-Ga."]}, "run_times": {"relaxation_and_ground_state": ["The learned potential PET-OMat, first guess at the structure, which DFT may not use (8 atoms): 9 s on 4 vCPUs (Intel Xeon).", "r²SCAN single point, 9 runs: from 8 s (8 atoms, 256 k-points, light settings) to 44 s (16 atoms, 128 k-points, spin-polarised, light settings) on 4 vCPUs (AMD EPYC), summing to 4.0 min.", "r²SCAN single point (16 atoms, 392 k-points, spin-polarised): 27 s on 16 vCPUs (AMD EPYC).", "r²SCAN relaxation (8 atoms, 360 k-points, spin-polarised, 5 steps): 13 s on 16 vCPUs (AMD EPYC).", "r²SCAN single point with band energies (16 atoms, 392 k-points, bands at 113 k-points, spin-polarised): 44 s on 16 vCPUs (AMD EPYC).", "r²SCAN single point with density of states (16 atoms, 5×5×5 k-mesh, 10×10×10 k-mesh for the density of states, spin-polarised): 34 s on 16 vCPUs (AMD EPYC).", "r²SCAN+SOC single point with density of states (16 atoms, 5×5×5 k-mesh, 10×10×10 k-mesh for the density of states): 77 s on 16 vCPUs (AMD EPYC).", "Together these used 69 vCPU-minutes."]}}